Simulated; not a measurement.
{"formula": "YNiRh2B", "space_group": "P4/mmm", "property": "electric field gradients and quadrupole couplings", "method": {"name": "r²SCAN", "program": "our DFT code", "known_error": "In our tests on 74 crystals, 83 quadrupole couplings of various elements lay typically 10% from the measured ones, and within 25% four times in five, though small ones can be far off."}, "notes": ["The gradients are for atoms at rest. Vzz is the tensor's principal value of largest size. A coupling is the size of eQVzz/h, for the isotope's tabulated quadrupole moment Q (Stone, IAEA, INDC(NDS)-0833, 2021).", "The gradient at Ni is less sure than the known error says. In our repeats of gradients over 0.3 × 10²¹ V/m² that passed our other checks, our DFT code's and VASP's sizes differed by over a quarter at 17 of 48 sites of Ni and 12 of 44 of Ir, against 4% of all others."], "caution": "Some of these results are doubtful; see the notes after them.", "structure": {"cell": {"a": 4.18, "c": 3.974}, "sites": [["Y", "1a", 0, 0, 0], ["Ni", "1c", 0.5, 0.5, 0], ["Rh", "2e", 0, 0.5, 0.5], ["B", "1d", 0.5, 0.5, 0.5]], "relaxed_in": "r²SCAN", "starting_structure": "a calculated one from the Open Quantum Materials Database"}, "values": {"sites": {"Y": {"Vzz_1e21_V_per_m2": -1.87, "asymmetry": 0.0}, "Ni": {"Vzz_1e21_V_per_m2": 2.47, "asymmetry": 0.0, "isotope": "61Ni", "quadrupole_coupling_size_MHz": 9.68, "highest_NQR_line_MHz": 4.84}, "Rh": {"Vzz_1e21_V_per_m2": -4.95, "asymmetry": 0.58}, "B": {"Vzz_1e21_V_per_m2": 0.08, "asymmetry": 0.0, "Vzz_axis": "along c (towards a neighbouring Ni)", "isotope": "11B", "quadrupole_coupling_size_MHz": 0.074, "highest_NQR_line_MHz": 0.037}}}, "ground_state": {"method": "r²SCAN", "program": "our DFT code", "energy_above_hull_meV_per_atom": 0, "magnetic_order": "none"}, "notes_on_the_results": {"notes": ["By Löwdin's projections, B's p orbital along the axis of Vzz holds 0.90 electrons, and the two across it 0.90 each on average. These counts move charge from anions to cations, so they compare only between sites with like neighbours, and to about 0.03 electron. In our tests an imbalance of under 0.2 electron followed the gradient poorly.", "At Y, Ni and Rh, a coarser mesh of k-points may change the gradient by up to a quarter, or by 0.04 × 10²¹ V/m² where it is small."]}, "run_times": {"this_property": ["Our DFT code, r²SCAN single point with electric field gradients, 2 runs (5 atoms): 16 s (2,662 k-points) and 29 s (5,488 k-points) on 4 vCPUs (AMD EPYC).", "Our DFT code, r²SCAN single point (5 atoms, 1,296 k-points): 12 s on 4 vCPUs (AMD EPYC).", "Together these used 3.8 vCPU-minutes."]}}